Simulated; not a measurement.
{"formula": "CaAuAl", "space_group": "Pnma", "property": "phonon-limited electrical resistivity", "method": {"name": "Harmonic phonons and their coupling to the electrons by linear response in r²SCAN, without spin–orbit coupling, and then the Boltzmann equation, whose result our own script scales to the converged plasma energy", "program": "dft", "known_error": "In our tests it gave 0.35 to 1.6 times the measured resistivities of 37 compounds, and typically 0.85 times."}, "notes": ["The mesh of phonons stands for a supercell 12 Å wide. The electrons' smearing of 0.4 eV, with which the phonons were calculated, can hide a weak charge-density wave. For the sums over the Fermi surface, the phonons and their coupling were interpolated onto a much denser mesh.", "The resistivity that is given without an axis is the inverse of the conductivity's mean over directions, the mean free path is a mean too, and the plasma energy a root mean square.", "The mean free path isn't scaled to the converged plasma energy, and its convergence with the mesh for the Fermi surface wasn't checked. With an eighth of the points on the mesh for the Fermi surface, the resistivity comes out within 1%, and the wire's differs by under 1%. The full mesh's density of states is within 3% of the converged one. The phonons' own mesh wasn't refined. At q = (0, 0, 0.5), q = (0, 0.5, 0.5), q = (0.5, 0, 0.5) and q = (0.5, 0.5, 0.5) in the reciprocal axes of the cell that is given, where a distortion would double the primitive cell, the phonons are merely interpolated, so an instability there could be missed.", "Spin–orbit coupling is left out, which may matter with Au.", "In our tests on 20 superconductors, λ in r²SCAN was typically 1.5 times the value inferred from experiment."], "values": {"resistivity_300K_microohm_cm": 19, "resistivity_by_axis_300K_microohm_cm": {"a": 27, "b": 16, "c": 18}, "resistivity_rise_300K_percent_per_K": 0.36, "resistivity_77K_microohm_cm": 3.1, "resistivity_of_8nm_wire_along_best_of_three_axes_300K_microohm_cm": 31, "current_weighted_mean_free_path_300K_nm": 11, "drude_lifetime_300K_fs": 16, "electronic_thermal_conductivity_by_wiedemann_franz_300K_W_per_m_K": 38, "plasma_energy_eV": 4.0, "plasma_energy_by_axis_eV": {"a": 3.5, "b": 4.5, "c": 4.1}, "root_mean_square_fermi_speed_1e6_m_per_s": 0.64, "states_of_both_spins_at_fermi_level_per_eV_per_atom": 0.33, "electron_phonon_coupling_lambda": 0.27, "transport_electron_phonon_coupling": 0.27, "phonon_energy_below_which_half_of_the_transport_coupling_lies_meV": 17, "phonon_energy_below_which_half_of_the_resistivity_at_77K_lies_meV": 8.8}, "structure": {"cell": {"a": 7.286, "b": 4.511, "c": 7.758}, "sites": [["Ca", "4c", 0.0164, 0.25, 0.1808], ["Au", "4c", 0.2909, 0.25, 0.8839], ["Al", "4c", 0.1513, 0.25, 0.5662]], "relaxed_in": "r²SCAN", "starting_structure": "a calculated one from the Materials Project"}, "ground_state": {"method": "r²SCAN", "program": "dft", "energy_above_hull_meV_per_atom": 0, "magnetic_order": "none"}, "notes_on_the_results": {"notes": ["In μΩ cm, the resistivity is 1207 times the transport coupling, λ_tr, over the square of the plasma energy in eV, times 0.95 for how fully 300 K excites the phonons, and times 1.00 for the rest: the current favours the states that scatter least, and the bands change within kT of the Fermi level. The rise with temperature and the value at 77 K are by Ziman's formula, which at 77 K lay 10 to 80% above the full Boltzmann equation in our tests.", "The wire is a square one along b, the best of three directions at right angles, whose walls scatter every electron diffusely. Wires in other directions may differ: in our two tests on cubic metals, they gave up to 7% more in NiAl, and about twice as much in ReO₃."]}, "run_times": {"this_property": ["r²SCAN single point (12 atoms, 54 k-points): 10 s on 4 vCPUs (Intel Xeon).", "r²SCAN single point (12 atoms, 350 k-points): 7 s on 16 vCPUs (AMD EPYC).", "r²SCAN relaxation (12 atoms, 160 k-points, 2 steps): 8 s on 16 vCPUs (Intel Xeon).", "r²SCAN DFPT electron–phonon coupling with its ground state, Boltzmann resistivity and Eliashberg equations (12 atoms, 216 k-points, 8-point q-mesh, 4,096-point fine k- and q-mesh): 72 min on 60 vCPUs (Intel Xeon).", "Together these used 72 vCPU-hours."]}}